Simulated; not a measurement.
{"formula": "K2BaUF8", "space_group": "I-4m2", "property": "magnetic ordering temperature, exchange couplings and magnons", "method": {"name": "r²SCAN+U (U = 1 eV on uranium) fit to collinear orders' energies, with a classical Monte Carlo", "program": "The DFT code and UppASD 6.0.2", "known_error": "Our tests had too few crystals with such spins to give its error."}, "notes": ["These values belong to the calculated collinear order, which may well not be the real one, and another order would have others.", "The couplings are from the energies of collinear orders, with the relaxed crystal held. 6 runs were made, in cells of up to 24 atoms. The k-meshes have 24 to 36 points. The order's distortion, which is averaged out of the structure, is left out of these runs too. It lowers the calculated order, so the model can understate that order's stability and its ordering temperature.", "The remaining notes are on the crystal's structure and ground state.", "The ground state's moments on uranium are the spins alone, without the orbital moments that spin–orbit coupling brings. The real moments on uranium, and their order, may be quite different, or they may vanish.", "In our tests on UO₂, CeO₂ and CeF₃, the gap in r²SCAN+U was about 1 to 3 eV too narrow (against the measured gaps in Chen and Kaltsoyannis, J. Phys. Chem. C 126, 11426, 2022; Lukens et al., Chemical Science, 2023; and Itoh et al., Journal of Luminescence, 2009).", "With spin–orbit coupling a gap in r²SCAN+U is usually too narrow, so it needn't be nearer the real one than the gap without.", "r²SCAN+U can choose the wrong magnetic order, or give one to a crystal that really has none."], "caution": "The crystal's structure or ground state is in some doubt; see the notes after the results.", "structure": {"cell": {"a": 6.005, "c": 11.784}, "sites": [["K", "2a", 0, 0, 0], ["K", "2c", 0, 0.5, 0.25], ["Ba", "2b", 0, 0, 0.5], ["U", "2d", 0, 0.5, 0.75], ["F", "16j", 0.219, 0.2763, 0.6364]], "relaxed_in": "r²SCAN+U (U = 1 eV on uranium)", "starting_structure": "a calculated one from the Alexandria database"}, "values": {"curie_temperature_K": null}, "ground_state": {"method": "r²SCAN+U", "program": "dft", "energy_above_hull_meV_per_atom": 11, "magnetic_order": "ferromagnetic", "kind_of_order_is_decided_in_this_method": false}, "notes_on_the_results": {"notes": ["Because of the f moments of U, none of the figures below is given as a value.", "They are fitted to E = −Σ J e·e over pairs of unit vectors, so a positive J favours parallel spins. There are 3 couplings, out to 8.5 Å, which take in those of longer bonds. They have as many terms as there are energies, so nothing tests the fit. The spins are U 2.0 μB, by the orders' net moments. Spin–orbit coupling is left out, and the functional describes the f moments of U badly, so what follows may be far from the truth.", "No coupling reaches 0.01 meV, so its spins are as good as free, and there are no values.", "The remaining notes are on the crystal's structure and ground state.", "The magnetic order is undecided, since the lowest states are too close to rank with confidence.", "An order of the f orbitals strains the crystal by up to 0.9% and shifts atoms by up to 0.03 Å, which is averaged out in the structure that is given."]}, "run_times": {"this_property": ["r²SCAN+U single point, 6 runs (24 atoms, spin-polarised): from 2.2 min (24 k-points) to 6.9 min (36 k-points) on 4 vCPUs (Intel Xeon), summing to 23 min."]}}